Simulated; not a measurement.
{"material": "Bi(0001) on CoSi(110) (FeSi structure)", "family": "metal films on silicides and a germanide", "design": {"metal": "Bi(0001)", "substrate": "CoSi(110)"}, "interface": "Bi(0001) on CoSi(110) (FeSi structure)", "metal_structure": "α-arsenic", "model": "A clean film on a clean face, at 0 K. It is strained to a common cell with at least six of its atoms to a layer, and never to a smaller one or a multiple of that, even where the two lattices match, so it usually meets the face at many different sites. The work of adhesion is the work to part them, or twice the metal's surface energy if that is less. The contact angle follows from it by the Young–Dupré equation.", "method": "r²SCAN+rVV10 with PAW at 450 eV, in the DFT code. The learned potential PET-MAD searched for the face's reconstruction and the film's placing, and DFT relaxed the lowest that it found, with the ceramic's lower half held and the film's outer layers rigid. There is no dipole correction. Each material's crystal and surface energy, and an insulator's band edges, were calculated once beforehand, and aren't among this design's timed runs.", "check_against_measurements": {"summary": "No measurement of wetting was found for these crystals, so the values are unchecked. On insulating oxides and halides, the same method's changes were 0.73 J/m² off, against 0.84 for predicting none.", "properties": {}}, "warnings": ["There is no spin–orbit coupling, which weakens the bonds of metallic bismuth, and lowers the conduction edge of a compound of lead or bismuth."], "caution": "Some of these results are doubtful; see the notes after them.", "work_of_adhesion_J_per_m2": 0.62, "work_to_part_J_per_m2": 1.0, "work_to_part_before_sides_relax_J_per_m2": 1.76, "work_to_part_by_PET_MAD_J_per_m2": 0.66, "given_back_as_sides_relax_J_per_m2": {"film": 0.65, "ceramic": 0.11}, "contact_angle_degrees": 0, "metal_surface_energy_J_per_m2": 0.31, "ceramic_surface_energy_mean_of_both_faces_J_per_m2": 2.45, "first_layer_above_highest_ceramic_atom_angstrom": 1.51, "first_layer_to_nearest_ceramic_atom": {"Bi–Si": {"least_angstrom": 2.82, "mean_angstrom": 2.93, "film_atoms": 6, "film_atoms_near_the_least": 6, "near_means_within_angstrom": 0.35}, "Bi–Co": {"least_angstrom": 2.67, "mean_angstrom": 2.71, "film_atoms": 6, "film_atoms_near_the_least": 6, "near_means_within_angstrom": 0.35}}, "in_the_top_angstrom_of_a_cell_of_the_bare_face": "2 Si and 1 Co", "area_angstrom2": 108.3, "film_principal_strains": [0.0538, -0.0321], "angle_as_laid_between_film_shortest_in_plane_bond_and_face_shortest_repeat_degrees": 0.0, "k_mesh": [6, 1, 1], "crystals": ["CoSi is indexed in P213, with a = 4.376 Å, as DFT relaxed it. It started from the Crystallography Open Database's entry 1010036, which PET-MAD relaxed first.", "Bi is indexed in R-3m, with a = 4.521 Å, c = 12.034 Å, as DFT relaxed it. It started from the Crystallography Open Database's entry 9009658, which PET-MAD relaxed first."], "structure_relaxed_by_PET_MAD": {"cell_angstrom": [[0.0, 4.376, 0.0], [-24.753, 0.0, 0.0], [0.0, 0.0, 31.25]], "elements": ["Si", "Si", "Si", "Si", "Co", "Co", "Co", "Co", "Si", "Si", "Si", "Si", "Co", "Co", "Co", "Co", "Co", "Co", "Co", "Co", "Co", "Co", "Co", "Co", "Si", "Si", "Si", "Si", "Si", "Si", "Si", "Si", "Si", "Si", "Si", "Si", "Co", "Co", "Co", "Co", "Si", "Si", "Si", "Si", "Co", "Co", "Co", "Co", "Co", "Co", "Co", "Co", "Co", "Co", "Co", "Co", "Si", "Si", "Si", "Si", "Si", "Si", "Si", "Si", "Si", "Si", "Si", "Si", "Co", "Co", "Co", "Co", "Si", "Si", "Si", "Si", "Co", "Co", "Co", "Co", "Co", "Co", "Co", "Co", "Co", "Co", "Co", "Co", "Si", "Si", "Si", "Si", "Si", "Si", "Si", "Si", "Bi", "Bi", "Bi", "Bi", "Bi", "Bi", "Bi", "Bi", "Bi", "Bi", "Bi", "Bi", "Bi", "Bi", "Bi", "Bi", "Bi", "Bi", "Bi", "Bi", "Bi", "Bi", "Bi", "Bi", "Bi", "Bi", "Bi", "Bi", "Bi", "Bi", "Bi", "Bi", "Bi", "Bi", "Bi", "Bi"], "positions_angstrom": [[-2.959, 2.656, 5.5], [-9.147, 2.656, 5.5], [-15.336, 2.656, 5.5], [-21.524, 2.656, 5.5], [-2.418, 0.489, 6.094], [-8.607, 0.489, 6.094], [-14.795, 0.489, 6.094], [-20.983, 0.489, 6.094], [-0.535, 1.741, 6.042], [-6.723, 1.741, 6.042], [-12.911, 1.741, 6.042], [-19.099, 1.741, 6.042], [-0.067, 3.885, 6.728], [-6.255, 3.885, 6.728], [-12.443, 3.885, 6.728], [-18.631, 3.885, 6.728], [-4.607, 1.748, 6.892], [-10.795, 1.748, 6.892], [-16.983, 1.748, 6.892], [-23.171, 1.748, 6.892], [-2.205, 2.664, 7.656], [-8.393, 2.664, 7.656], [-14.581, 2.664, 7.656], [-20.77, 2.664, 7.656], [-4.101, 3.984, 7.426], [-10.289, 3.984, 7.426], [-16.477, 3.984, 7.426], [-22.665, 3.984, 7.426], [-1.541, 0.422, 8.167], [-7.729, 0.422, 8.167], [-13.917, 0.422, 8.167], [-20.105, 0.422, 8.167], [-24.724, 2.6, 8.536], [-6.16, 2.6, 8.536], [-12.348, 2.6, 8.536], [-18.536, 2.6, 8.536], [-5.522, 0.472, 9.136], [-11.71, 0.472, 9.136], [-17.898, 0.472, 9.136], [-24.087, 0.472, 9.136], [-3.682, 1.784, 9.112], [-9.87, 1.784, 9.112], [-16.058, 1.784, 9.112], [-22.246, 1.784, 9.112], [-3.094, 3.92, 9.768], [-9.282, 3.92, 9.768], [-15.47, 3.92, 9.768], [-21.658, 3.92, 9.768], [-1.539, 1.734, 10.027], [-7.724, 1.733, 10.037], [-13.914, 1.733, 10.032], [-20.102, 1.73, 10.035], [-5.295, 2.665, 10.668], [-11.484, 2.65, 10.683], [-17.684, 2.669, 10.67], [-23.86, 2.652, 10.67], [-0.962, 3.975, 10.66], [-7.145, 3.974, 10.669], [-13.337, 3.973, 10.671], [-19.531, 3.972, 10.678], [-4.647, 0.416, 11.257], [-10.85, 0.424, 11.244], [-17.034, 0.416, 11.251], [-23.223, 0.428, 11.242], [-3.085, 2.612, 11.635], [-9.262, 2.605, 11.631], [-15.467, 2.607, 11.633], [-21.654, 2.602, 11.624], [-2.433, 0.48, 12.176], [-8.619, 0.47, 12.188], [-14.81, 0.476, 12.178], [-21.01, 0.466, 12.181], [-0.551, 1.801, 12.324], [-6.736, 1.8, 12.274], [-12.932, 1.8, 12.349], [-19.13, 1.786, 12.287], [-0.01, 3.944, 12.824], [-6.186, 3.929, 12.903], [-12.392, 3.942, 12.863], [-18.604, 3.927, 12.937], [-4.608, 1.724, 13.086], [-10.78, 1.715, 13.102], [-17.002, 1.713, 13.068], [-23.168, 1.727, 13.099], [-2.192, 2.685, 13.745], [-8.384, 2.698, 13.771], [-14.6, 2.685, 13.764], [-20.792, 2.67, 13.738], [-4.031, 3.992, 13.758], [-10.276, 3.932, 13.648], [-16.429, 3.99, 13.701], [-22.68, 3.96, 13.658], [-1.496, 0.414, 14.269], [-7.769, 0.478, 14.269], [-13.907, 0.431, 14.307], [-20.25, 0.454, 14.34], [-35.562, 5.998, 15.788], [-30.618, 2.255, 15.407], [-26.955, 6.517, 16.432], [-22.773, 1.973, 15.834], [-18.422, 6.836, 15.362], [-39.733, 2.262, 16.378], [-37.796, 4.422, 17.408], [-33.492, 3.796, 16.604], [-29.21, 4.409, 17.307], [-24.732, 4.27, 17.28], [-20.594, 4.213, 17.141], [-42.295, 4.646, 17.724], [-39.643, 4.756, 20.126], [-35.518, 2.569, 20.126], [-31.392, 4.756, 20.126], [-27.267, 2.569, 20.126], [-23.141, 4.756, 20.126], [-19.016, 2.569, 20.126], [-36.893, 4.756, 21.739], [-32.767, 2.569, 21.739], [-28.642, 4.756, 21.739], [-24.516, 2.569, 21.739], [-20.391, 4.756, 21.739], [-41.018, 2.569, 21.739], [-38.268, 2.569, 24.138], [-34.142, 4.756, 24.138], [-30.017, 2.569, 24.138], [-25.892, 4.756, 24.138], [-21.766, 2.569, 24.138], [-42.393, 4.756, 24.138], [-39.643, 4.756, 25.75], [-35.518, 2.569, 25.75], [-31.392, 4.756, 25.75], [-27.267, 2.569, 25.75], [-23.141, 4.756, 25.75], [-19.016, 2.569, 25.75]]}, "structure_relaxed_by_DFT": {"cell_angstrom": [[0.0, 4.376, 0.0], [-24.753, 0.0, 0.0], [0.0, 0.0, 31.25]], "elements": ["Si", "Si", "Si", "Si", "Co", "Co", "Co", "Co", "Si", "Si", "Si", "Si", "Co", "Co", "Co", "Co", "Co", "Co", "Co", "Co", "Co", "Co", "Co", "Co", "Si", "Si", "Si", "Si", "Si", "Si", "Si", "Si", "Si", "Si", "Si", "Si", "Co", "Co", "Co", "Co", "Si", "Si", "Si", "Si", "Co", "Co", "Co", "Co", "Co", "Co", "Co", "Co", "Co", "Co", "Co", "Co", "Si", "Si", "Si", "Si", "Si", "Si", "Si", "Si", "Si", "Si", "Si", "Si", "Co", "Co", "Co", "Co", "Si", "Si", "Si", "Si", "Co", "Co", "Co", "Co", "Co", "Co", "Co", "Co", "Co", "Co", "Co", "Co", "Si", "Si", "Si", "Si", "Si", "Si", "Si", "Si", "Bi", "Bi", "Bi", "Bi", "Bi", "Bi", "Bi", "Bi", "Bi", "Bi", "Bi", "Bi", "Bi", "Bi", "Bi", "Bi", "Bi", "Bi", "Bi", "Bi", "Bi", "Bi", "Bi", "Bi", "Bi", "Bi", "Bi", "Bi", "Bi", "Bi", "Bi", "Bi", "Bi", "Bi", "Bi", "Bi"], "positions_angstrom": [[-2.959, 2.656, 5.5], [-9.147, 2.656, 5.5], [-15.336, 2.656, 5.5], [-21.524, 2.656, 5.5], [-2.418, 0.489, 6.094], [-8.607, 0.489, 6.094], [-14.795, 0.489, 6.094], [-20.983, 0.489, 6.094], [-0.535, 1.741, 6.042], [-6.723, 1.741, 6.042], [-12.911, 1.741, 6.042], [-19.099, 1.741, 6.042], [-0.067, 3.885, 6.728], [-6.255, 3.885, 6.728], [-12.443, 3.885, 6.728], [-18.631, 3.885, 6.728], [-4.607, 1.748, 6.892], [-10.795, 1.748, 6.892], [-16.983, 1.748, 6.892], [-23.171, 1.748, 6.892], [-2.205, 2.664, 7.656], [-8.393, 2.664, 7.656], [-14.581, 2.664, 7.656], [-20.77, 2.664, 7.656], [-4.101, 3.984, 7.426], [-10.289, 3.984, 7.426], [-16.477, 3.984, 7.426], [-22.665, 3.984, 7.426], [-1.541, 0.422, 8.167], [-7.729, 0.422, 8.167], [-13.917, 0.422, 8.167], [-20.105, 0.422, 8.167], [-24.724, 2.6, 8.536], [-6.16, 2.6, 8.536], [-12.348, 2.6, 8.536], [-18.536, 2.6, 8.536], [-5.522, 0.472, 9.136], [-11.71, 0.472, 9.136], [-17.898, 0.472, 9.136], [-24.087, 0.472, 9.136], [-3.682, 1.784, 9.112], [-9.87, 1.784, 9.112], [-16.058, 1.784, 9.112], [-22.246, 1.784, 9.112], [-3.094, 3.92, 9.768], [-9.282, 3.92, 9.768], [-15.47, 3.92, 9.768], [-21.658, 3.92, 9.768], [-1.539, 1.737, 10.047], [-7.726, 1.739, 10.055], [-13.915, 1.74, 10.053], [-20.103, 1.737, 10.044], [-5.298, 2.668, 10.67], [-11.484, 2.66, 10.681], [-17.679, 2.669, 10.67], [-23.86, 2.65, 10.672], [-0.966, 3.974, 10.669], [-7.152, 3.976, 10.684], [-13.341, 3.978, 10.68], [-19.533, 3.972, 10.681], [-4.654, 0.422, 11.251], [-10.852, 0.436, 11.245], [-17.031, 0.422, 11.243], [-23.229, 0.433, 11.242], [-3.085, 2.602, 11.638], [-9.271, 2.603, 11.636], [-15.464, 2.603, 11.641], [-21.666, 2.594, 11.618], [-2.432, 0.469, 12.203], [-8.645, 0.463, 12.181], [-14.811, 0.468, 12.208], [-21.03, 0.465, 12.165], [-0.554, 1.799, 12.329], [-6.742, 1.801, 12.283], [-12.945, 1.813, 12.35], [-19.128, 1.788, 12.274], [-0.011, 3.936, 12.826], [-6.191, 3.941, 12.93], [-12.4, 3.946, 12.869], [-18.595, 3.942, 12.933], [-4.599, 1.696, 13.106], [-10.805, 1.736, 13.119], [-16.988, 1.695, 13.082], [-23.169, 1.712, 13.137], [-2.204, 2.667, 13.762], [-8.397, 2.703, 13.773], [-14.616, 2.674, 13.793], [-20.798, 2.664, 13.722], [-4.03, 3.975, 13.716], [-10.299, 3.955, 13.618], [-16.436, 3.977, 13.687], [-22.693, 3.942, 13.638], [-1.429, 0.392, 14.333], [-7.812, 0.479, 14.28], [-13.874, 0.399, 14.358], [-20.277, 0.434, 14.309], [-35.505, 6.23, 15.797], [-30.693, 2.288, 15.355], [-27.206, 6.634, 16.391], [-22.865, 2.101, 15.924], [-18.398, 6.713, 15.305], [-39.761, 2.223, 16.413], [-37.699, 4.373, 17.259], [-33.501, 4.042, 16.739], [-29.323, 4.406, 17.336], [-24.93, 4.367, 17.07], [-20.682, 4.308, 17.08], [-42.241, 4.442, 17.564], [-39.658, 4.709, 19.961], [-35.532, 2.521, 19.961], [-31.407, 4.709, 19.961], [-27.282, 2.521, 19.961], [-23.156, 4.709, 19.961], [-19.031, 2.521, 19.961], [-36.908, 4.709, 21.573], [-32.782, 2.521, 21.573], [-28.657, 4.709, 21.573], [-24.531, 2.521, 21.573], [-20.406, 4.709, 21.573], [-41.033, 2.521, 21.573], [-38.283, 2.521, 23.972], [-34.157, 4.709, 23.972], [-30.032, 2.521, 23.972], [-25.906, 4.709, 23.972], [-21.781, 2.521, 23.972], [-42.408, 4.709, 23.972], [-39.658, 4.709, 25.585], [-35.532, 2.521, 25.585], [-31.407, 4.709, 25.585], [-27.282, 2.521, 25.585], [-23.156, 4.709, 25.585], [-19.031, 2.521, 25.585]]}, "work_of_adhesion_is_capped": "The calculated work to part is larger than the metal's own work of cohesion, so the work of adhesion is the latter. The work to part is the interface's, and a margin of under about 0.1 J/m² doesn't settle which would break first.", "notes_on_the_results": {"warnings": ["The first layer's atoms have moved sideways against one another by 1.1 Å in rms, so that layer has turned or rearranged under the rest of the film, and the results are for that structure. In PET-MAD this placing takes 0.66 J/m² to part, against a median of 0.51 for all 16.", "Relaxed from where they part, the two sides would give 1.21 J/m². The work to part is less, since a side lies lower when it's relaxed as it was first made."]}, "run_times": ["search of a film's placings with PET-MAD (132 atoms): 191 s on 16 vCPUs (AMD EPYC).", "r²SCAN+rVV10 relaxation of a slab, 5 runs (36 to 132 atoms): 34 to 571 s each on 16 vCPUs (AMD EPYC, Intel Xeon)."]}